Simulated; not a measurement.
{"title": "Dissociative adsorption, on bare Re(0001): SiH₄ dissociates at its bond to H", "sort": "dissociative adsorption", "process": "Steps of this sort occur in chemical vapour and atomic layer deposition. These molecules and this surface are one of many combinations that were calculated for comparison, and need not be a working process.", "equation": "SiH₄ → SiH₃* + H*", "notation": "A star marks what is bound to the surface.", "surface": "bare Re(0001)", "molecules": ["SiH₄, silane"], "series": [{"series": "on several surfaces: SiH₄ dissociates at its bond to H", "what_changes": "the surface", "here": "bare Re(0001)"}], "method": {"slab": "The slab was cut from the bulk crystal, with 4 atomic layers. The lowest 2 are held at the bulk's places. The cell has r²SCAN+rVV10's own lattice constants. For this record DFT relaxed all but the 32 held atoms of the slab's 64 (Re₆₄), in a periodic cell of 11.01 by 11.01 Å at 120° (1.05 nm²) that is 25 Å high.", "dft": "Plane-wave PAW DFT in our DFT code, with a cutoff of 510 eV (around which the plane waves fade out), a 3×3 mesh of k-points centred on Γ, Gaussian smearing of 0.2 eV and a dipole correction. Each gas is one molecule in a box, at the same cutoff. Structures were converged on r²SCAN+rVV10's own forces, to 0.03 eV/Å unless a doubt says otherwise, by our optimiser, in which a learned potential only chooses the next point. Each energy is then a single point with a search for lower electronic states, magnetic ones included. The values in rev-vdW-DF2 and RPBE are such single points on r²SCAN+rVV10's structures, and not those methods' own minima or saddles. RPBE has no dispersion term, so can put a state that dispersion binds, as it does a large adsorbed molecule, far too high.", "search": "Paths were searched with the potential PET-MAD (PET-MAD-S 1.6, learned from r²SCAN without spin), with D3(BJ) added. From 6 choices of reacting atoms it relaxed 219 poses with the bonds half made, tried to climb from 32 of them to saddles, and drove the bonds from 20 other starts, and found 28 paths, repeats included. The choices were of these sorts: over one Re atom; with the molecule's Si brought to a Re atom bonded to nine Re, and its H to a Re atom bonded to nine Re; with only the ligand brought to a Re atom bonded to nine Re. A second learned potential made 174 further searches for saddles and relaxed 200 poses of the adsorbed gas. 8 of the lowest paths were then tried in DFT. The record gives one that runs downhill from the gas if there is one, and otherwise the lowest, preferring those without side reactions. Each saddle has a negative curvature in DFT, and was followed down on both sides. A lower path, or another reaction altogether, may exist. Any barrier between the gas and the path's start wasn't searched for in DFT.", "zero_point_terms": "They are harmonic, from the vibrations of 6 atoms at and around the reacting bonds, with all the others held. Each is for r²SCAN+rVV10's own states, and needn't suit a method whose value is between others.", "warnings": "The optimiser's points go through the program's interface for dynamics, which can warn of a trajectory's energy whenever the search jumps to an unrelated structure. A real change of electronic state at a given structure shows against its single point, and is then listed as a doubt."}, "known_errors": ["This sort of step missed our check against measurements. Against 10 barriers from the gas to the dissociation of H₂, CH₄ and NH₃ on elemental metals, derived from experiments, r²SCAN+rVV10 was off by 0.34 eV on average (55% of their mean size), and too low in 9. Of 24 differences over 0.3 eV between those cases, r²SCAN+rVV10 had the right sign in 24, and was off by 0.26 eV (35%) on average. Most of the references are for a rigid face, where ours relaxes. That of H₂ on Ru is on the way in from the gas, where ours is a later saddle. No precursor was checked.", "In 97 random steps of this kind, searched with one potential, a second search with twice the tries found a path more than 0.1 eV lower, or one with no barrier, in 16, where barriers averaged 0.9 eV. Three slower ones hadn't ended, and neither search can find a mechanism that wasn't among its routes.", "On our structures, mostly of non-metals, VASP's single points repeated 133 of r²SCAN+rVV10's barriers to 0.008 eV on average (1% of their mean size), and 159 reaction energies to 0.012 eV (1%). A finer k-mesh moved such values by under 0.01 eV on average (under 1%), and by 0.17 eV at most.", "Energies are electronic ones, extrapolated to no smearing, with no zero-point, thermal or entropy terms and no spin–orbit coupling. They hold for this slab and coverage, and the slab's size wasn't varied for this case."], "reacting_bonds": {"site_and_mechanism": "with only the ligand brought to a Re atom bonded to nine Re", "bonds_to_break": ["Si65–H66"], "pairs_that_the_search_drew_together": ["H66–Re53"]}, "outcome": "One saddle was found on the path.", "values": [{"quantity": "barrier", "definition": "The energy of the saddle less that of the path's start.", "eV": {"r²SCAN+rVV10": 0.07, "rev-vdW-DF2": 0.05, "RPBE": 0.06}, "agreement": "The slab's 2 methods with dispersion span 0.02 eV.", "zero_point_term_to_add_eV": {"r²SCAN+rVV10": -0.05}}, {"quantity": "saddle's energy from the gas", "definition": "The energy of the saddle less that of the reactants apart. It's negative where the saddle lies below the gas's level.", "eV": {"r²SCAN+rVV10": -3.06, "rev-vdW-DF2": -2.54, "RPBE": -1.88}, "agreement": "The slab's 2 methods with dispersion agree on the sign, and span 0.52 eV, or 17% of r²SCAN+rVV10's value. RPBE, without dispersion, has the same sign as r²SCAN+rVV10.", "zero_point_term_to_add_eV": {"r²SCAN+rVV10": -0.05}}, {"quantity": "reverse barrier", "definition": "The energy of the saddle less that of the path's end.", "eV": {"r²SCAN+rVV10": 0.28, "rev-vdW-DF2": 0.28, "RPBE": 0.26}, "agreement": "The slab's 2 methods with dispersion span 0.00 eV, or 0% of r²SCAN+rVV10's value.", "zero_point_term_to_add_eV": {"r²SCAN+rVV10": -0.06}}, {"quantity": "adsorption energy", "definition": "The energy of the path's start less that of the reactants apart. It's negative where the gas binds, before it reacts. Only places near the reacting sites were searched.", "eV": {"r²SCAN+rVV10": -3.13, "rev-vdW-DF2": -2.59, "RPBE": -1.93}, "agreement": "The slab's 2 methods with dispersion agree on the sign, and span 0.54 eV, or 17% of r²SCAN+rVV10's value. RPBE, without dispersion, has the same sign as r²SCAN+rVV10.", "zero_point_term_to_add_eV": {"r²SCAN+rVV10": -0.01}}, {"quantity": "reaction energy", "definition": "The energy of the path's end less that of the reactants apart. It's negative where the step releases energy. The product is the minimum in which this path ends, and may not be the lowest.", "eV": {"r²SCAN+rVV10": -3.35, "rev-vdW-DF2": -2.82, "RPBE": -2.14}, "agreement": "The slab's 2 methods with dispersion agree on the sign, and span 0.53 eV, or 16% of r²SCAN+rVV10's value. RPBE, without dispersion, has the same sign as r²SCAN+rVV10.", "zero_point_term_to_add_eV": {"r²SCAN+rVV10": 0.0}}, {"quantity": "reaction energy to the lowest product found", "definition": "The same equation's energy, to the lowest product of a separate search over sites and conformers, which a learned potential proposed and DFT relaxed. No path to that product was calculated. This case's series take this value. Its route or site, before it relaxed: over one Re atom. In it Si65 is bonded to H68, H69, H67, Re53, Re58 and Re54; H66 is bonded to Re53, Re56 and Re52.", "eV": {"r²SCAN+rVV10": -3.43, "rev-vdW-DF2": -2.86, "RPBE": -2.18}, "agreement": "The slab's 2 methods with dispersion agree on the sign, and span 0.57 eV, or 17% of r²SCAN+rVV10's value. RPBE, without dispersion, has the same sign as r²SCAN+rVV10."}], "rate_constants": {"about": "log₁₀ of rates in s⁻¹ over one saddle at one site, by harmonic transition-state theory. Each takes its method's energies, and r²SCAN+rVV10's quantum vibrations of the atoms that the zero-point terms cover, with those under 50 cm⁻¹ raised to that. The spread is that of the methods with dispersion. It isn't the whole error, since tunnelling, other paths, anharmonic motion and the other atoms' entropy are left out. None is given where a barrier is too low for the theory, or from a molecule that the method binds by under 3kT. They haven't been checked against measurements, and aren't rates of growth or etching.", "tables": [{"of": "Backwards from the path's end over the saddle.", "rates": [{"celsius": 100, "log10_per_second": {"r²SCAN+rVV10": 10.0, "rev-vdW-DF2": 10.0, "RPBE": 10.3}, "spread_in_decades": 0.0}, {"celsius": 200, "log10_per_second": {"r²SCAN+rVV10": 10.7, "rev-vdW-DF2": 10.8, "RPBE": 11.0}, "spread_in_decades": 0.1}, {"celsius": 300, "log10_per_second": {"r²SCAN+rVV10": 11.2, "rev-vdW-DF2": 11.3, "RPBE": 11.5}, "spread_in_decades": 0.1}, {"celsius": 400, "log10_per_second": {"r²SCAN+rVV10": 11.6, "rev-vdW-DF2": 11.6, "RPBE": 11.8}, "spread_in_decades": 0.0}]}]}, "notes": ["In the potential, 15 of the 28 paths that were found reached the product with no saddle."], "states": {"about": "All of these are r²SCAN+rVV10's, unless a key names another method. An atom's number is its place in the cell, and a bonded neighbour is any atom within about 1.3 times the sum of the covalent radii, which at a saddle can be a mere contact. Energies count from the surface before the step, with any arriving gas far away. An imaginary wavenumber is from DFT's curvature along a direction that the optimiser's model gave, so its size is a lower limit. Stiff vibrations are the harmonic ones above 1300 cm⁻¹, of the atoms around the reacting bonds alone. Where a molecule has no bound empty level, its LUMO is a state of its box. A d band's centre is taken from 10 eV below the Fermi level to 5 eV above. The dipole is the whole cell's, and is positive where its positive end is on top.", "in_order": [{"state": "the surface before the step", "is": "a minimum", "bonded_neighbours_Å": {"Re53": "9 Re at 2.62 to 2.75"}, "bader_charges_e": {"Re53": -0.08}, "work_function_eV": 5.12, "d_band_centres_from_the_fermi_level_eV": {"Re53": -0.62}, "dipole_e_Å": 0.11}, {"state": "the arriving gas", "is": "a molecule of SiH₄", "lengths_Å": {"Si65–H66": 1.48}, "stiff_vibrations_per_cm": [2237, 2242, 2242, 2244], "bonded_neighbours_Å": {"Si65": "H66 1.48, H68 1.48, H67 1.48, H69 1.48", "H66": "Si65 1.48"}, "bader_charges_e": {"Si65": 2.77, "H66": -0.69}, "homo_lumo_gap_eV": {"r²SCAN+rVV10": 8.81}}, {"state": "the path's start", "is": "a minimum", "energy_eV": -3.13, "lengths_Å": {"Si65–H66": 1.76, "H66–Re53": 1.78}, "stiff_vibrations_per_cm": [1662, 1667, 1672, 2231], "bonded_neighbours_Å": {"Re53": "H66 1.78, Si65 2.46, 9 Re at 2.66 to 2.85", "Si65": "H68 1.48, H67 1.75, H69 1.75, H66 1.76, Re53 2.46, Re52 2.46, Re49 2.46", "H66": "Si65 1.76, Re53 1.78"}, "bader_charges_e": {"Re53": 0.0, "Si65": 1.84, "H66": -0.5, "sum over the atoms from the gas": -0.31}, "work_function_eV": 4.74, "dipole_e_Å": 0.33, "other_bonds_since_the_reactants": "Re49–Si65, Re49–H67, Re52–Si65, Re52–H69 and Re53–Si65 formed"}, {"state": "the saddle", "is": "a saddle", "energy_eV": -3.06, "lengths_Å": {"Si65–H66": 2.2, "H66–Re53": 1.73}, "imaginary_wavenumber_per_cm": 469, "stiff_vibrations_per_cm": [1604, 1613, 1814, 2235], "bonded_neighbours_Å": {"Re53": "H66 1.73, Si65 2.41, 9 Re at 2.68 to 2.85", "Si65": "H68 1.48, H67 1.72, H69 1.73, Re53 2.41, Re52 2.47, Re49 2.48", "H66": "Re53 1.73"}, "bader_charges_e": {"Re53": -0.1, "Si65": 1.68, "H66": -0.26, "sum over the atoms from the gas": -0.31}, "work_function_eV": 4.75, "dipole_e_Å": 0.32, "other_bonds_since_the_reactants": "Re49–Si65, Re49–H67, Re52–Si65, Re52–H69 and Re53–Si65 formed"}, {"state": "the path's end", "is": "a minimum", "energy_eV": -3.35, "lengths_Å": {"Si65–H66": 2.91, "H66–Re53": 1.86}, "stiff_vibrations_per_cm": [1574, 1590, 2216], "bonded_neighbours_Å": {"Re53": "H66 1.86, Si65 2.43, 9 Re at 2.69 to 2.84", "Si65": "H68 1.48, H67 1.70, H69 1.71, Re53 2.43, Re52 2.46, Re49 2.48", "H66": "Re53 1.86, Re58 1.90, Re54 1.98"}, "bader_charges_e": {"Re53": -0.05, "Si65": 1.6, "H66": -0.37, "sum over the atoms from the gas": -0.52}, "work_function_eV": 4.79, "dipole_e_Å": 0.3, "other_bonds_since_the_reactants": "Re49–Si65, Re49–H67, Re52–Si65, Re52–H69, Re53–Si65, Re54–H66 and Re58–H66 formed"}]}, "structures": {"about": "Positions in Å of the reacting groups and the atoms that hold them, with the vacuum along +z. The slab is periodic in its plane, so two bonded atoms may be printed a cell apart. The minima and saddles are r²SCAN+rVV10's.", "the path's start": "Re49 1.33 0.82 12.69; Re52 2.75 -1.64 12.69; Re53 4.17 0.82 12.69; Re54 2.75 3.21 12.59; Re58 5.51 3.19 12.60; Si65 2.75 0.00 14.51; H66 4.27 0.88 14.47; H67 1.24 0.88 14.47; H68 2.76 0.00 15.99; H69 2.75 -1.75 14.47", "the saddle": "Re49 1.32 0.82 12.69; Re52 2.75 -1.63 12.68; Re53 4.17 0.84 12.73; Re54 2.74 3.21 12.59; Re58 5.51 3.18 12.61; Si65 2.79 0.02 14.52; H66 4.43 1.46 14.32; H67 1.25 0.77 14.49; H68 2.90 0.07 15.99; H69 2.62 -1.70 14.47", "the path's end": "Re49 1.32 0.80 12.69; Re52 2.74 -1.64 12.69; Re53 4.16 0.79 12.72; Re54 2.73 3.22 12.62; Re58 5.53 3.19 12.63; Si65 2.76 -0.01 14.54; H66 4.18 2.38 13.69; H67 1.22 0.72 14.49; H68 2.87 0.06 16.01; H69 2.56 -1.72 14.49"}, "run_times": ["search for the step's paths with the learned potential PET-MAD and D3(BJ) (69 atoms): 1,018 s on 16 vCPUs (AMD EPYC).", "first guesses at the step's saddles with the learned potential PET-MAD and D3(BJ) (69 atoms): 264 s on 16 vCPUs (AMD EPYC).", "searches for saddles and their ends with a learned potential, and not DFT, 3 runs (69 atoms): 15 to 21 s each on one shared H100.", "turning groups about their bonds, with no energies: 2 s on 4 vCPUs (AMD EPYC).", "relaxations with a learned potential, and not DFT, 2 runs (69 atoms): 20 to 21 s each on one shared H100.", "checks of the proposed structures with the learned potential PET-MAD and D3(BJ), 2 runs (69 atoms): 22 to 58 s each on 8 vCPUs (AMD EPYC).", "r²SCAN+rVV10 relaxation in our DFT code, with the learned potential PET-MAD choosing the steps, 7 runs (64 to 69 atoms): 89 to 431 s each on 16 vCPUs (AMD EPYC, Intel Xeon).", "r²SCAN+rVV10 single point in our DFT code, with a search for lower electronic states, 10 runs (64 to 69 atoms): 446 to 1,359 s each on 16 vCPUs (AMD EPYC, Intel Xeon).", "r²SCAN+rVV10 relaxation of a molecule in our DFT code, with the learned potential PET-MAD choosing the steps (5 atoms): 16 s on 8 vCPUs (AMD EPYC).", "r²SCAN+rVV10 single point of a molecule in our DFT code, with a search for lower electronic states (5 atoms): 19 s on 8 vCPUs (AMD EPYC).", "r²SCAN+rVV10 search for saddles and their ends in our DFT code, with the learned potential PET-MAD choosing the steps (69 atoms): 3,610 s on 16 vCPUs (AMD EPYC).", "search for the lowest product with the learned potential PET-MAD and D3(BJ) (69 atoms): 211 s on 16 vCPUs (Intel Xeon).", "rev-vdW-DF2 single point in our DFT code, with a search for lower electronic states, 2 runs (64 to 69 atoms): 238 to 375 s each on 16 vCPUs (AMD EPYC, Intel Xeon).", "RPBE single point in our DFT code, with a search for lower electronic states, 2 runs (64 to 69 atoms): 647 to 886 s each on 16 vCPUs (Intel Xeon).", "rev-vdW-DF2 single point of a molecule in our DFT code, with a search for lower electronic states (5 atoms): 16 s on 8 vCPUs (AMD EPYC).", "RPBE single point of a molecule in our DFT code, with a search for lower electronic states (5 atoms): 9 s on 8 vCPUs (AMD EPYC).", "rev-vdW-DF2 single points on 3 structures in our DFT code, with a search for lower electronic states (69 atoms): 721 s on 16 vCPUs (AMD EPYC).", "RPBE single points on 3 structures in our DFT code, with a search for lower electronic states (69 atoms): 1,716 s on 16 vCPUs (Intel Xeon).", "r²SCAN+rVV10 force constants by finite differences in our DFT code, 4 runs (64 to 69 atoms): 279 to 1,835 s each on 16 vCPUs (AMD EPYC, AMD EPYC 9755, Intel Xeon).", "r²SCAN+rVV10 force constants by finite differences in our DFT code (5 atoms): 67 s on 8 vCPUs (AMD EPYC)."]}